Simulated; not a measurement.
{"formula": "HoTc2", "space_group": "P6_3/mmc", "property": "plasma frequency and Fermi velocity", "method": {"name": "r²SCAN", "program": "Our DFT code and BoltzTraP2 26.3.1", "known_error": "In our tests on 28 metals, its plasma frequencies missed the measured ones by 13% in the median and were mostly too high, most of all in the magnets Fe and FeSn, at 1.7 and 2.6 times the measured."}, "notes": ["BoltzTraP2 interpolated the bands from 512 irreducible k-points. The sums over the Fermi surface are at 300 K, without spin–orbit coupling. The plasma frequency is Drude's, unscreened. All electrons are taken to have one mean free path λ, which isn't calculated. Correlations that make electrons heavier are left out.", "The remaining notes are on the crystal's structure and ground state.", "Ho is calculated as trivalent, with its 4f electrons held in the core, so their moment and levels are left out. Its PAW file is pslibrary's, regenerated with an added f projector that was set by agreement with VASP."], "values": {"plasma_frequency_eV": 3.92, "rms_fermi_velocity_1e5_m_per_s": 2.95, "resistivity_times_mean_free_path_1e-16_ohm_m2": 11.5, "lowest_plasma_frequency_eV": 3.58, "highest_plasma_frequency_eV": 4.07, "resistivity_times_mean_free_path_along_best_axis_1e-16_ohm_m2": 10.9, "resistivity_times_mean_free_path_along_worst_axis_1e-16_ohm_m2": 12.8}, "structure": {"cell": {"a": 5.324, "c": 8.825}, "sites": [["Ho", "4f", "1/3", "2/3", 0.063], ["Tc", "2a", 0, 0, 0], ["Tc", "6h", 0.8286, 0.6572, 0.25]], "relaxed_in": "r²SCAN", "starting_structure": "a calculated one from the Materials Project"}, "ground_state": {"method": "r²SCAN", "program": "our DFT code", "energy_above_hull_meV_per_atom": 0, "magnetic_order_without_4f_moments": "none"}, "notes_on_the_results": {"notes": ["The plasma frequency is 4.07 eV in the ab plane and 3.58 along c, with a root mean square of 3.92. On their own k-mesh, these sums have 1.21 states per eV and atom at the Fermi level.", "The resistivity times λ is 10.9 × 10⁻¹⁶ Ω m² in the ab plane and 12.8 along c, with a harmonic mean of 11.5."]}, "run_times": {"this_property": ["Our DFT code, r²SCAN single point with band energies (12 atoms, 320 k-points, bands at 48 k-points): 23 s on 4 vCPUs (AMD EPYC).", "Our DFT code, r²SCAN single point with band energies, 6 runs (12 atoms, 320 k-points): from 9 s (bands at 100 k-points) to 30 s (bands at 512 k-points) on 16 vCPUs (AMD EPYC), summing to 2.1 min.", "BoltzTraP2, band interpolation and Boltzmann transport, 4 runs (12 atoms, 14 bands): from 9 s (48 irreducible k-points) to 10 s (100 irreducible k-points) on 4 vCPUs (Intel Xeon), summing to 37 s.", "Together these used 38 vCPU-minutes."]}}